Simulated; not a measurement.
{"formula": "CaV2O(PO4)2", "space_group": "Pnma", "property": "dielectric response", "method": {"name": "r²SCAN+U (U = 1 eV on V) finite displacements for the vibrations and the Born charges, by forces and Berry phases, and HSE06 perturbation theory for the electronic permittivity, at 0 K, in its magnetic order", "program": "dft", "known_error": "In our tests of this method on magnetic insulators in which HSE06 gave a value, most of them with a U, the electronic permittivity was typically 5% from the measured one (12 crystals, whose mean errors reached 10%), and the static one typically 7% (15, many measured at room temperature, whose mean errors reached 21%)."}, "notes": ["Perturbation theory here doesn't take r²SCAN with spin, so the electronic permittivity is HSE06's, on the same structure.", "The indices and the reflectance, at normal incidence, hold well below the gap and above the vibrations, and the polarisability is by Clausius and Mossotti's relation. A single permittivity is a mean over directions, and the single index and the reflectance follow from the mean electronic permittivity. The principal indices are listed lowest first, and the birefringence is their spread.", "Tensors have x along a and y in the plane of a and b, and a Born tensor is that of the atom at its site's listed position, with a row for each direction of the field. An element's sites are numbered in the structure's order.", "The listed frequencies are harmonic, at Γ and transverse, with each degenerate set given once. Stability away from Γ wasn't calculated.", "The remaining notes are on the crystal's structure and ground state.", "In our tests on oxides, the gap in r²SCAN with a U missed measured ones by 0.5 eV on average, and was about as often too wide as too narrow.", "r²SCAN+U can choose the wrong magnetic order, or give one to a crystal that really has none."], "caution": "Some of these results are doubtful; see the notes after them.", "values": {"static_permittivity": 9.77, "electronic_permittivity": 3.21, "ionic_permittivity": 6.56, "refractive_index": 1.79, "principal_refractive_indices": [1.75, 1.808, 1.815], "birefringence": 0.066, "reflectance_below_the_gap": 0.08, "electronic_polarisability_Å3_per_formula_unit": 17.0, "static_permittivity_tensor": [[9.42, 0, 0], [0, 9.18, 0], [0, 0, 10.7]], "electronic_permittivity_tensor": [[3.3, 0, 0], [0, 3.27, 0], [0, 0, 3.06]], "born_charges_e": [{"site": "Ca", "mean": 2.55, "tensor": [[2.72, 0, 0.19], [0, 2.44, 0], [0.25, 0, 2.49]]}, {"site": "V1", "mean": 3.6, "tensor": [[3.67, 0.18, 0.33], [0.02, 4.5, -0.8], [0.04, -0.61, 2.63]]}, {"site": "V2", "mean": 3.44, "tensor": [[3.87, 0, -0.22], [0, 3.0, 0], [0.05, 0, 3.44]]}, {"site": "P1", "mean": 3.65, "tensor": [[4.64, 0, -0.21], [0, 3.67, 0], [-0.67, 0, 2.64]]}, {"site": "P2", "mean": 3.94, "tensor": [[3.73, 0, -0.33], [0, 3.6, 0], [-0.7, 0, 4.48]]}, {"site": "O1", "mean": -1.95, "tensor": [[-2.39, 0, -1.15], [0, -0.94, 0], [-1.9, 0, -2.51]]}, {"site": "O2", "mean": -2.22, "tensor": [[-1.63, 0, 0.69], [0, -2.73, 0], [0.84, 0, -2.32]]}, {"site": "O3", "mean": -1.8, "tensor": [[-2.36, 0, -0.04], [0, -1.07, 0], [0.19, 0, -1.95]]}, {"site": "O4", "mean": -1.81, "tensor": [[-2.41, 0, 0.36], [0, -0.99, 0], [0.5, 0, -2.04]]}, {"site": "O5", "mean": -1.88, "tensor": [[-1.2, 0, -0.44], [0, -1.79, 0], [-0.59, 0, -2.64]]}, {"site": "O6", "mean": -1.92, "tensor": [[-2.62, -0.74, -0.43], [-0.68, -2.14, -0.2], [-0.52, -0.22, -1.0]]}, {"site": "O7", "mean": -1.84, "tensor": [[-1.7, 0.29, 0.06], [0.42, -2.71, 0.03], [-0.01, 0.12, -1.12]]}], "infrared_active_frequencies_cm-1": [50, 67, 98, 112, 118, 119, 126, 138, 160, 165, 176, 183, 202, 205, 220, 222, 230, 242, 244, 256, 267, 270, 277, 292, 292, 303, 334, 337, 343, 345, 375, 377, 387, 392, 400, 404, 408, 418, 428, 461, 466, 515, 519, 559, 563, 586, 591, 596, 601, 609, 615, 645, 649, 658, 668, 957, 958, 997, 998, 1000, 1011, 1028, 1041, 1050, 1052, 1057, 1058, 1192, 1227], "permittivity_that_each_adds": [0.16, 0.17, 0.01, 0.31, 0.97, 0.04, 0.17, 0.18, 0.22, 0.03, 0.01, 0.08, 0.11, 0.23, 0.0, 0.01, 0.05, 0.26, 0.08, 0.29, 0.03, 0.02, 0.14, 0.11, 0.02, 0.02, 0.34, 0.03, 0.0, 0.01, 0.05, 0.0, 0.4, 0.15, 0.0, 0.36, 0.01, 0.06, 0.37, 0.01, 0.01, 0.0, 0.02, 0.04, 0.0, 0.06, 0.0, 0.0, 0.14, 0.02, 0.03, 0.13, 0.01, 0.01, 0.02, 0.02, 0.0, 0.0, 0.09, 0.09, 0.02, 0.01, 0.01, 0.08, 0.1, 0.02, 0.05, 0.04, 0.04], "other_optical_frequencies_cm-1": [86, 86, 88, 97, 98, 107, 114, 114, 127, 140, 149, 149, 155, 162, 170, 170, 172, 172, 181, 183, 188, 193, 197, 202, 229, 231, 231, 238, 249, 251, 257, 266, 271, 273, 275, 275, 293, 294, 307, 326, 342, 344, 346, 346, 370, 373, 379, 381, 393, 395, 396, 396, 404, 423, 423, 425, 444, 448, 455, 455, 505, 514, 544, 556, 578, 586, 589, 593, 595, 598, 601, 602, 614, 640, 645, 646, 666, 668, 957, 959, 999, 1010, 1018, 1020, 1022, 1024, 1034, 1039, 1054, 1055, 1058, 1064, 1096, 1123, 1147, 1156], "highest_polar_longitudinal_frequency_cm-1": 1261}, "structure": {"cell": {"a": 14.141, "b": 6.485, "c": 7.335}, "sites": [["Ca", "4c", 0.2192, 0.25, 0.1137], ["V", "4a", 0, 0, 0], ["V", "4c", 0.1189, 0.25, 0.6494], ["P", "4c", 0.3095, 0.25, 0.6143], ["P", "4c", 0.4314, 0.25, 0.1391], ["O", "4c", 0.0074, 0.25, 0.505], ["O", "4c", 0.0567, 0.25, 0.8775], ["O", "4c", 0.2357, 0.25, 0.4596], ["O", "4c", 0.2486, 0.25, 0.7883], ["O", "4c", 0.4816, 0.25, 0.3271], ["O", "8d", 0.1281, 0.5549, 0.1092], ["O", "8d", 0.1347, 0.5636, 0.6294]], "relaxed_in": "r²SCAN+U (U = 1 eV on V)", "starting_structure": "a measured one from the Crystallography Open Database"}, "ground_state": {"method": "r²SCAN+U", "program": "dft", "energy_above_hull_meV_per_atom": 0, "magnetic_order": "ferromagnetic", "kind_of_order_is_decided_in_this_method": false}, "notes_on_the_results": {"notes": ["Of the 6.56 that the ions add to the mean permittivity, 0.97 comes from the vibration at 118 cm⁻¹ (kinetic energy 73% Ca and 13% O). The lowest vibration that adds 0.1 or more is at 50 cm⁻¹ (53% O, 28% V and 16% P), and adds 0.16. The polar vibrations' mean frequency, weighted by what each adds and taken over inverse squares, is 155 cm⁻¹.", "The lowest optical vibration's kinetic energy is 53% O, 28% V and 16% P, and the highest one's 65% O and 35% P.", "Where the gap without exact exchange is narrow or closed, as it is here, HSE06's electronic permittivity can be far off.", "The structure's symmetry forbids piezoelectricity.", "A comparison in PBEsol, with a U of 2.4 eV on V, on the crystal relaxed again, gave no result. One of its runs stopped before its end. That relaxation, and any run in PBEsol with phonons or Berry phases, count in this record's times, but not in its values.", "The remaining notes are on the crystal's structure and ground state.", "The magnetic order is undecided, since the lowest states are too close to rank with confidence."]}, "run_times": {"this_property": ["r²SCAN+U finite-difference Γ-point phonons with their ground state (56 atoms, 48 k-points, spin-polarised): 52 min on 16 vCPUs (AMD EPYC).", "r²SCAN+U single point with Berry-phase polarisation, 52 runs (56 atoms, 90 k-points, spin-polarised): 42 s to 11 min each on 16 vCPUs, summing to 3.0 h.", "HSE06 single point (56 atoms, 18 k-points, spin-polarised): 29 min on 16 vCPUs (AMD EPYC).", "HSE06 DFPT permittivity and Born charges with their ground state (56 atoms, 18 k-points, further k-points of its own for the field's response, spin-polarised): 34 min on 32 vCPUs (Intel Xeon).", "PBEsol+U single point, 3 runs (56 atoms, spin-polarised): from 27 s (18 k-points) to 4.2 min (64 k-points) on 4 vCPUs, summing to 5.7 min.", "PBEsol+U search for the lowest filling of the orbitals (56 atoms, 4 k-points, spin-polarised, light settings): 13 min on 4 vCPUs (Intel Xeon 6975P-C).", "PBEsol+U relaxation (56 atoms, 24 k-points, spin-polarised, 6 steps): 2.0 min on 4 vCPUs (Intel Xeon Platinum 8488C).", "PBEsol+U single point with band energies (56 atoms, 64 k-points, bands at 73 k-points, spin-polarised): 6 s on one H100 GPU.", "PBEsol+U single point with band energies (56 atoms, 64 k-points, bands at 4 k-points, spin-polarised): 72 s on 4 vCPUs (Intel Xeon 6975P-C).", "PBEsol+U DFPT Γ-point phonons, permittivity and Born charges with their ground state, unfinished (56 atoms, 48 k-points, spin-polarised): 88 min on 32 vCPUs (Intel Xeon).", "Together these used 136 vCPU-hours and 6 s of an H100."]}}